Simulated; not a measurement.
{"formula": "CsRb2LaI6", "space_group": "R3", "property": "Bader charges", "method": {"name": "r²SCAN+rVV10, with Bader's analysis of the density", "program": "our DFT code", "known_error": "In our tests on over 100 crystals, our DFT code's and VASP's mean charges of an element differed by 0.01 e in the median, and by about 0.3 e at most, in perchlorates, where our DFT code's match a calculation with all the electrons."}, "notes": ["A Bader charge is not an oxidation state: in a salt it's usually smaller, and in an alloy it also counts how the atoms share the space.", "Our own script averages the atoms' charges, and gives any maximum of the density on a bond between two like atoms of a non-metal or metalloid to those atoms.", "The values leave out spin–orbit coupling.", "The remaining notes are on the crystal's structure and ground state.", "The gap of a halide in r²SCAN+rVV10 is typically 25 to 35% too narrow, by our tests.", "With spin–orbit coupling a gap in r²SCAN+rVV10 is usually too narrow, so it needn't be nearer the real one than the gap without."], "structure": {"cell": {"a": 9.091, "c": 22.452}, "sites": [["Cs", "3a", 0, 0, 0], ["Rb", "3a", 0, 0, 0.2076], ["Rb", "3a", 0, 0, 0.7303], ["La", "3a", 0, 0, 0.5185], ["I", "9b", -0.0164, 0.7198, 0.6074], ["I", "9b", 0.0616, 0.3543, 0.1086]], "relaxed_in": "r²SCAN+rVV10", "starting_structure": "a calculated one from the Alexandria database"}, "values": {"mean_charges_e": {"Cs": 0.83, "Rb": 0.84, "La": 1.91, "I": -0.74}, "mean_basin_volumes_Å3": {"Cs": 40.6, "Rb": 30.5, "La": 23.4, "I": 59.5}}, "ground_state": {"method": "r²SCAN+rVV10", "program": "our DFT code", "energy_above_hull_meV_per_atom": 78, "magnetic_order": "none"}, "notes_on_the_results": {"notes": ["The basins leave out 10% of the cell, where the density is under 0.001 electrons per bohr³."]}, "run_times": {"this_property": ["Our DFT code, r²SCAN+rVV10 single point with Bader charges (10 atoms, 4×4×4 k-mesh): 42 s on 4 vCPUs (Intel Xeon)."]}}